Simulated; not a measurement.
{"case": "Te in place of Si at the interface of GaP on Si(001)", "method": "The results below are calculated by density functional theory, and not measured. Each follows the name of its functional. The learned potential PET-MAD relaxed 106 starting structures. From its lowest, undistorted sites and displacements of the best, r²SCAN in our DFT code (PAW, 500 eV, Gaussian smearing of 0.1 eV) relaxed 17 to 0.02 eV/Å on a shifted 3×3 k-mesh, and gave the listed sites' values on 7×7. The cell keeps the clean superlattice's size. HSE06, also in our DFT code, ran on the whole cell at r²SCAN's structures. Its value is its difference from r²SCAN on 3×3, added to r²SCAN's. Taking that on 2×2 instead moves the energies and shifts that are given by up to 0.01 eV. Band edges are the bulk crystal's in the same functional, placed in the cell by the potential at its atoms. For the lower density, only each region's lowest site, and any undistorted rival of a distorted one, were relaxed again by r²SCAN in a wider cell, with spin where they had it and values on 4×4. The meshes leave a change of under about 0.03 eV between the densities unresolved. A site has spin only where a moment is given. Nothing has spin–orbit coupling.", "check_against_measurements": "Eight partition energies, of B, P and As between Si or Ge and SiGe and of Be and Zn at junctions on GaAs and InP, were compared with values worked out from measured concentrations, after scaling to the measured alloy where that differed. r²SCAN had the preferred side right in all eight and missed them by 0.05 eV (root mean square), and HSE06 by 0.07 eV, against 0.12 eV for guessing no preference. Arsenic was tested only against Ge, and the values on Si are means over two ordered alloys, of which that with 25% Ge gave P no preference. No measurement tested the segregation energies to the interface itself, the shifts, the offsets, any interstitial, any other dopant or host, or any other sort of junction.", "numerical_checks": "In 13 cases at such junctions, r²SCAN single points in VASP came within 0.02 eV of our DFT code's for one segregation energy each and any shift, and a finer k-mesh moved those by up to 0.02 eV. A longer search found no lower site for that energy. In eight more, with Li, Na, Cu, Br, Tl, Pb, Sc and Cd, r²SCAN in VASP came within 0.03 eV.", "limits": "This is one ordered interface at 0 K, with one dopant atom in each cell. It has no steps, dislocations, vacancies, clusters or second phases, which can dominate a real sample, and nothing tests whether so much of the dopant would dissolve.", "interface": "Calculated figures here are r²SCAN's, unless another method is named. The cell is a coherent (001) superlattice of 27 Å of Si and 27 Å of GaP, in the diamond and zinc-blende structures, at r²SCAN's lattice constant of Si (a = 5.444 Å). The GaP is compressed by 0.1% in the plane. Each interface has one plane of Si and Ga in a chequered pattern, between a plane of Si and one of P, which keeps it neutral. The atoms and the period were relaxed in r²SCAN from the ideal lattice's sites. No other arrangement was tried, and there are no dislocations.", "definitions": "The segregation energy is that of the cell with Te on the lowest site found at the interface, less that with it on the lowest found in one side's interior, both in place of Si. It is negative where the dopant prefers the interface, which reaches from about 3.4 Å under the boundary to 3.4 Å over it. The boundary is the height at which Si, below, meets GaP. The energies in sites count from that lowest site at the interface. Every cell is neutral and has one dopant, so in an interior too the dopants form a sheet. Its carriers can pass to the other side, 1 to 2 nm away, so that reference isn't a bulk crystal's at a set Fermi level. The shift is the rise that the dopant gives to the bands of GaP against those of Si, from the electrostatic potential at each side's deep atoms, followed along its slope to the boundary. Only one of the cell's two interfaces is doped. An offset is the edge of GaP less that of Si. Te was also tried as an interstitial, with DFT only where the potential put that near the lowest. Sites that replace different atoms are compared at the chemical potentials that the crystals Si and GaP set. It wasn't tried in place of Ga or P, where it may lie lower.", "warnings": ["Some of these results are doubtful; see the notes after them."], "dopant_density_in_1e14_per_cm2": 1.69, "segregation_energy_eV": {"from the interior of Si": {"r2SCAN": -0.23, "HSE06": -0.25}}, "band_offset_shift_eV": {"r2SCAN": null, "HSE06": null}, "lowest_site_at_the_interface": {"relaxed_in": "r2SCAN", "place": "the second atomic layer of Si", "sort": "in place of Si", "height_over_the_boundary_A": -1.4, "neighbours": "1 Si at 2.46 Å and 1 Ga at 2.58 Å", "replaces_atom": 73, "an_atom_beside_it_bonds_to_one_beside_its_copy_in_the_next_cell": true, "largest_move_of_another_atom_A": 0.8}, "band_offsets_eV": {"r2SCAN": {"clean": {"valence": -0.71, "conduction": 0.36}}, "HSE06": {"clean": {"valence": -0.76, "conduction": 0.32}}}, "at_a_lower_density_in_r2SCAN": {"dopant_density_in_1e14_per_cm2": 0.84, "segregation_energy_eV": {"from the interior of Si": -0.07}, "band_offset_shift_eV": null, "neighbours_at_the_interface": "1 Ga at 2.67 Å and 3 Si at 2.67 to 2.68 Å"}, "sites": [{"relaxed_in": "r2SCAN", "place": "the interior of Si", "sort": "in place of Si", "height_over_the_boundary_A": -14.9, "neighbours": "2 Si at 2.53 Å", "replaces_atom": 33, "an_atom_beside_it_bonds_to_one_beside_its_copy_in_the_next_cell": true, "largest_move_of_another_atom_A": 0.8, "counts_as_the_interface": false, "energy_eV": {"r2SCAN": 0.23, "HSE06": 0.25}}, {"relaxed_in": "r2SCAN", "place": "the seventh atomic layer of Si", "sort": "in place of Si", "height_over_the_boundary_A": -8.1, "neighbours": "2 Si at 2.53 Å", "replaces_atom": 53, "an_atom_beside_it_bonds_to_one_beside_its_copy_in_the_next_cell": true, "largest_move_of_another_atom_A": 0.8, "counts_as_the_interface": false, "energy_eV": {"r2SCAN": 0.22}}, {"relaxed_in": "r2SCAN", "place": "the third atomic layer of Si", "sort": "in place of Si", "height_over_the_boundary_A": -2.7, "neighbours": "2 Si at 2.54 Å", "replaces_atom": 69, "an_atom_beside_it_bonds_to_one_beside_its_copy_in_the_next_cell": true, "largest_move_of_another_atom_A": 0.8, "counts_as_the_interface": true, "energy_eV": {"r2SCAN": 0.31}, "band_offset_shift_eV": {"r2SCAN": null}}, {"relaxed_in": "r2SCAN", "place": "the second atomic layer of Si", "sort": "in place of Si", "height_over_the_boundary_A": -1.4, "neighbours": "1 Si at 2.46 Å and 1 Ga at 2.58 Å", "replaces_atom": 73, "an_atom_beside_it_bonds_to_one_beside_its_copy_in_the_next_cell": true, "largest_move_of_another_atom_A": 0.8, "counts_as_the_interface": true, "energy_eV": {"r2SCAN": 0.0, "HSE06": 0.0}, "band_offset_shift_eV": {"r2SCAN": null, "HSE06": null}}, {"relaxed_in": "r2SCAN", "place": "the first atomic layer of Si", "sort": "in place of Si", "height_over_the_boundary_A": 0.0, "neighbours": "2 Si at 2.50 Å", "replaces_atom": 79, "an_atom_beside_it_bonds_to_one_beside_its_copy_in_the_next_cell": true, "largest_move_of_another_atom_A": 0.9, "counts_as_the_interface": true, "energy_eV": {"r2SCAN": 0.09, "HSE06": 0.08}, "band_offset_shift_eV": {"r2SCAN": null, "HSE06": null}}], "change_in_an_electrons_potential_energy": {"about": "In r²SCAN, with the dopant on that lowest site: the median over the other atoms in slices of 4 Å, against the deep atoms of Si.", "height_over_the_boundary_A": [-25, -22, -18, -14, -10, -5, -2, 2, 5, 10, 14, 18, 22, 26], "eV": [-0.06, -0.04, -0.02, 0.0, 0.02, -0.04, -0.21, -0.24, -0.21, -0.18, -0.16, -0.13, -0.11, -0.08]}, "why_null": ["For r²SCAN's shift, HSE06's shift and a shift in sites: a site's form may exist only in a dense sheet, and no wider cell bore it out.", "For the lower density's shift: the doped cell has a partly filled band or bent bands, so that the shift depends on where it's read."], "structures": {"about": "Cartesian positions in Å, both relaxed in r²SCAN. The doped one has the lowest site at the interface, and began from PET-MAD's relaxed structure. Atoms count from 1.", "cell": [[7.6995, 0.0, 0.0], [0.0, 7.6995, 0.0], [0.0, 0.0, 54.4692]], "boundary_z": 26.53, "clean": ["Si 1.954 0.000 0.697", "Si 5.804 3.850 0.697", "Si 5.744 0.000 0.697", "Si 1.895 3.850 0.697", "Si 1.924 1.925 2.053", "Si 5.774 5.775 2.053", "Si 1.924 5.775 2.053", "Si 5.774 1.925 2.053", "Si 3.849 1.946 3.414", "Si -0.001 5.796 3.414", "Si 3.849 5.754 3.414", "Si -0.001 1.904 3.415", "Si -0.001 0.000 4.793", "Si 3.849 3.850 4.792", "Si 3.849 0.000 4.757", "Si -0.001 3.850 4.757", "Si 1.932 0.000 6.136", "Si 5.782 3.850 6.136", "Si 5.766 0.000 6.136", "Si 1.917 3.850 6.136", "Si 1.924 1.925 7.497", "Si 5.774 5.775 7.497", "Si 1.924 5.775 7.497", "Si 5.774 1.925 7.497", "Si 3.849 1.928 8.858", "Si -0.001 5.778 8.858", "Si 3.849 5.772 8.858", "Si -0.001 1.922 8.857", "Si -0.001 0.000 10.221", "Si 3.849 3.850 10.221", "Si 3.849 0.000 10.216", "Si -0.001 3.850 10.216", "Si 1.925 0.000 11.580", "Si 5.775 3.850 11.580", "Si 5.773 0.000 11.580", "Si 1.923 3.850 11.580", "Si 1.924 1.925 12.941", "Si 5.774 5.775 12.941", "Si 1.924 5.775 12.941", "Si 5.774 1.925 12.941", "Si 3.849 1.924 14.302", "Si -0.001 5.774 14.302", "Si 3.849 5.775 14.302", "Si -0.001 1.926 14.302", "Si -0.001 0.000 15.661", "Si 3.849 3.850 15.661", "Si 3.848 0.000 15.665", "Si -0.001 3.850 15.665", "Si 1.921 0.000 17.024", "Si 5.771 3.850 17.024", "Si 5.776 0.000 17.024", "Si 1.927 3.850 17.024", "Si 1.924 1.925 18.385", "Si 5.774 5.775 18.385", "Si 1.924 5.775 18.385", "Si 5.773 1.925 18.385", "Si 3.849 1.917 19.746", "Si -0.001 5.767 19.746", "Si 3.849 5.783 19.746", "Si -0.001 1.933 19.746", "Si -0.001 0.000 21.089", "Si 3.849 3.850 21.089", "Si 3.849 0.000 21.125", "Si -0.001 3.850 21.125", "Si 1.903 0.000 22.467", "Si 5.753 3.850 22.467", "Si 5.795 0.000 22.467", "Si 1.945 3.850 22.467", "Si 1.924 1.925 23.829", "Si 5.774 5.774 23.829", "Si 1.924 5.775 23.829", "Si 5.774 1.925 23.829", "Si 3.849 1.894 25.184", "Si 0.000 5.745 25.184", "Si 3.849 5.803 25.184", "Si -0.001 1.954 25.185", "Ga -0.001 0.000 26.506", "Ga 3.849 3.849 26.506", "Si 3.849 -0.001 26.549", "Si 0.000 3.850 26.549", "P 1.971 0.000 27.891", "P 5.821 3.850 27.890", "P 5.727 0.000 27.891", "P 1.877 3.849 27.891", "Ga 1.924 1.924 29.258", "Ga 5.774 5.775 29.259", "Ga 1.925 5.774 29.259", "Ga 5.774 1.925 29.258", "P 3.849 1.945 30.623", "P 0.000 5.795 30.623", "P 3.850 5.754 30.623", "P -0.001 1.904 30.623", "Ga 0.000 0.000 32.006", "Ga 3.849 3.850 32.006", "Ga 3.849 0.000 31.971", "Ga 0.000 3.850 31.971", "P 1.932 0.000 33.353", "P 5.782 3.850 33.353", "P 5.767 0.000 33.353", "P 1.917 3.850 33.353", "Ga 1.925 1.925 34.718", "Ga 5.774 5.775 34.718", "Ga 1.925 5.775 34.718", "Ga 5.774 1.925 34.718", "P 3.850 1.927 36.082", "P 0.000 5.777 36.082", "P 3.849 5.773 36.082", "P 0.000 1.923 36.082", "Ga 0.000 0.000 37.448", "Ga 3.849 3.850 37.448", "Ga 3.850 0.000 37.445", "Ga 0.000 3.850 37.445", "P 1.925 0.000 38.811", "P 5.775 3.850 38.811", "P 5.774 0.000 38.811", "P 1.924 3.850 38.811", "Ga 1.924 1.925 40.176", "Ga 5.774 5.775 40.176", "Ga 1.924 5.775 40.176", "Ga 5.774 1.925 40.176", "P 3.849 1.925 41.540", "P 0.000 5.774 41.540", "P 3.849 5.775 41.540", "P 0.000 1.926 41.540", "Ga -0.001 0.000 42.903", "Ga 3.849 3.850 42.903", "Ga 3.849 0.000 42.906", "Ga 0.000 3.850 42.906", "P 1.922 0.000 44.269", "P 5.772 3.850 44.269", "P 5.776 0.000 44.269", "P 1.926 3.850 44.269", "Ga 1.924 1.925 45.634", "Ga 5.774 5.775 45.634", "Ga 1.924 5.775 45.634", "Ga 5.774 1.925 45.634", "P 3.849 1.918 46.998", "P -0.001 5.767 46.998", "P 3.849 5.783 46.998", "P -0.001 1.933 46.998", "Ga 0.000 0.000 48.345", "Ga 3.849 3.850 48.345", "Ga 3.849 0.000 48.380", "Ga -0.001 3.850 48.380", "P 1.904 0.000 49.728", "P 5.753 3.850 49.728", "P 5.794 0.000 49.728", "P 1.945 3.850 49.728", "Ga 1.924 1.925 51.093", "Ga 5.774 5.775 51.093", "Ga 1.924 5.775 51.093", "Ga 5.774 1.925 51.092", "P 3.849 1.878 52.460", "P -0.001 5.728 52.461", "P 3.849 5.822 52.461", "P -0.001 1.972 52.460", "Ga -0.001 0.001 53.845", "Ga 3.849 3.850 53.845", "Si 3.849 0.000 53.802", "Si -0.001 3.850 53.802"], "doped": ["Si 1.953 0.007 0.702", "Si 5.803 3.857 0.702", "Si 5.744 0.007 0.702", "Si 1.894 3.857 0.702", "Si 1.923 1.933 2.053", "Si 5.774 5.783 2.054", "Si 1.923 5.783 2.054", "Si 5.774 1.933 2.053", "Si 3.848 1.958 3.409", "Si -0.001 5.808 3.411", "Si 3.848 5.765 3.411", "Si -0.001 1.916 3.411", "Si -0.002 0.013 4.785", "Si 3.848 3.862 4.783", "Si 3.848 0.014 4.747", "Si -0.002 3.862 4.749", "Si 1.932 0.017 6.123", "Si 5.780 3.865 6.123", "Si 5.764 0.017 6.122", "Si 1.916 3.865 6.123", "Si 1.923 1.942 7.481", "Si 5.771 5.792 7.477", "Si 1.924 5.792 7.477", "Si 5.772 1.942 7.481", "Si 3.847 1.948 8.839", "Si -0.002 5.798 8.829", "Si 3.847 5.792 8.837", "Si -0.002 1.942 8.836", "Si -0.003 0.018 10.191", "Si 3.847 3.872 10.198", "Si 3.847 0.020 10.193", "Si -0.002 3.875 10.185", "Si 1.920 0.019 11.549", "Si 5.777 3.876 11.548", "Si 5.775 0.019 11.549", "Si 1.918 3.876 11.548", "Si 1.914 1.949 12.897", "Si 5.775 5.798 12.912", "Si 1.920 5.798 12.912", "Si 5.781 1.949 12.897", "Si 3.848 1.952 14.233", "Si -0.002 5.799 14.276", "Si 3.848 5.801 14.267", "Si -0.002 1.951 14.268", "Si -0.001 0.030 15.630", "Si 3.848 3.859 15.602", "Si 3.848 0.046 15.601", "Si -0.001 3.872 15.636", "Si 1.939 0.045 16.971", "Si 5.755 3.864 16.976", "Si 5.758 0.045 16.971", "Si 1.942 3.864 16.976", "Si 1.922 1.953 18.361", "Si 5.733 5.808 18.297", "Si 1.964 5.808 18.297", "Si 5.774 1.953 18.361", "Si 3.848 1.945 19.730", "Si -0.001 5.809 19.552", "Si 3.849 5.813 19.725", "Si -0.001 1.962 19.732", "Si -0.001 -0.054 20.978", "Si 3.848 3.877 21.082", "Si 3.848 0.031 21.123", "Si -0.001 3.978 20.988", "Si 1.864 -0.021 22.411", "Si 5.803 3.954 22.391", "Si 5.833 -0.021 22.411", "Si 1.894 3.954 22.390", "Si 1.198 1.981 23.407", "Si 5.784 5.804 23.851", "Si 1.912 5.804 23.851", "Si 6.496 1.980 23.409", "Te 3.848 1.787 25.176", "Si -0.002 5.746 25.227", "Si 3.848 5.780 25.205", "Si -0.001 1.957 25.385", "Ga -0.001 -0.043 26.607", "Ga 3.849 3.902 26.647", "Si 3.849 -0.127 26.726", "Si -0.001 3.877 26.644", "P 1.958 -0.063 28.023", "P 5.826 3.836 28.002", "P 5.739 -0.063 28.023", "P 1.871 3.836 28.002", "Ga 1.925 1.891 29.352", "Ga 5.775 5.733 29.403", "Ga 1.922 5.733 29.403", "Ga 5.772 1.891 29.353", "P 3.848 1.918 30.717", "P -0.001 5.750 30.754", "P 3.848 5.723 30.751", "P -0.001 1.872 30.715", "Ga -0.001 -0.027 32.107", "Ga 3.848 3.812 32.114", "Ga 3.848 -0.022 32.075", "Ga -0.001 3.804 32.083", "P 1.930 -0.023 33.449", "P 5.780 3.814 33.455", "P 5.766 -0.023 33.449", "P 1.917 3.814 33.455", "Ga 1.924 1.895 34.818", "Ga 5.773 5.747 34.807", "Ga 1.923 5.747 34.807", "Ga 5.773 1.895 34.818", "P 3.848 1.901 36.173", "P -0.001 5.753 36.166", "P 3.848 5.748 36.165", "P -0.001 1.898 36.173", "Ga -0.001 -0.025 37.532", "Ga 3.848 3.827 37.530", "Ga 3.848 -0.026 37.528", "Ga -0.001 3.828 37.527", "P 1.924 -0.022 38.887", "P 5.774 3.831 38.886", "P 5.773 -0.022 38.887", "P 1.923 3.831 38.886", "Ga 1.923 1.906 40.245", "Ga 5.773 5.755 40.247", "Ga 1.923 5.755 40.247", "Ga 5.773 1.906 40.245", "P 3.848 1.909 41.603", "P -0.001 5.758 41.604", "P 3.848 5.759 41.604", "P -0.002 1.910 41.603", "Ga -0.002 -0.014 42.961", "Ga 3.848 3.835 42.962", "Ga 3.848 -0.014 42.965", "Ga -0.002 3.834 42.965", "P 1.921 -0.011 44.320", "P 5.771 3.838 44.321", "P 5.775 -0.011 44.320", "P 1.925 3.838 44.321", "Ga 1.923 1.915 45.680", "Ga 5.773 5.765 45.680", "Ga 1.923 5.765 45.680", "Ga 5.773 1.915 45.680", "P 3.848 1.911 47.038", "P -0.002 5.761 47.037", "P 3.848 5.776 47.037", "P -0.002 1.926 47.038", "Ga -0.002 -0.005 48.379", "Ga 3.848 3.844 48.379", "Ga 3.848 -0.005 48.415", "Ga -0.002 3.845 48.415", "P 1.903 -0.002 49.755", "P 5.752 3.848 49.755", "P 5.794 -0.002 49.755", "P 1.944 3.848 49.755", "Ga 1.923 1.924 51.115", "Ga 5.773 5.774 51.115", "Ga 1.924 5.774 51.115", "Ga 5.773 1.924 51.115", "P 3.848 1.881 52.476", "P -0.001 5.731 52.475", "P 3.848 5.824 52.476", "P -0.001 1.975 52.476", "Ga -0.001 0.004 53.855", "Ga 3.849 3.854 53.856", "Si 3.848 0.004 53.812", "Si -0.001 3.854 53.812"]}, "notes_on_the_results": {"warnings": ["On one or more of the main sites, an atom beside Te bonds to one beside its copy in the next cell. A lone dopant may not be able to take that form, so any values at the lower density are the better guide.", "In r²SCAN the segregation energy from Si changes by +0.16 eV at the lower density, so the main value isn't a lone dopant's."]}, "run_times": ["r²SCAN relaxation in our DFT code, 26 runs (160 to 320 atoms): 74 to 685 s each on 16 vCPUs (AMD EPYC).", "search of the dopant's sites with the learned potential PET-MAD (160 atoms): 432 s on 16 vCPUs (AMD EPYC).", "r²SCAN single point in our DFT code, 18 runs (160 atoms): 34 to 544 s each on 16 vCPUs (AMD EPYC).", "run in our DFT code that needed a larger machine (160 atoms): 222 s on 16 vCPUs (AMD EPYC).", "HSE06 single point in our DFT code (160 atoms): 172 s on 60 vCPUs (Intel Xeon).", "HSE06 single point in our DFT code, 3 runs (160 atoms): 167 to 214 s each on 32 vCPUs (AMD EPYC).", "HSE06 single point in our DFT code, 4 runs (160 atoms): 110 to 184 s each on 16 vCPUs (AMD EPYC).", "r²SCAN single point in our DFT code (320 atoms): 264 s on 60 vCPUs (Intel Xeon).", "r²SCAN single point in our DFT code, 2 runs (320 atoms): 407 to 425 s each on 32 vCPUs (AMD EPYC).", "r²SCAN band edges of a bulk crystal in our DFT code, 4 runs (2 atoms): 4 to 9 s each on 16 vCPUs (AMD EPYC).", "HSE06 band edges of a bulk crystal in our DFT code, 2 runs (2 atoms): 6 to 13 s each on 16 vCPUs (AMD EPYC)."]}